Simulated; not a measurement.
{"formula": "MnFe2ZnC", "space_group": "P4/mmm", "property": "electric field gradients and quadrupole couplings", "method": {"name": "r²SCAN", "program": "dft", "known_error": "In our tests on 74 crystals, none a known magnet or with a U, 83 quadrupole couplings lay typically 10% from the measured ones, but small ones can be far off, and in four salts with nearly degenerate d orbitals Fe's Mössbauer splittings were mostly 1.6 to 3 times too large."}, "notes": ["The gradients are for atoms at rest. Vzz is the tensor's principal value of largest size. A coupling is the size of eQVzz/h, for the isotope's tabulated quadrupole moment Q (Stone, IAEA, INDC(NDS)-0833, 2021).", "The remaining notes are on the crystal's structure and ground state.", "r²SCAN puts the magnetic metals Cr, Fe and Co too low in energy beside many of their compounds, so one that has been made can seem unstable, most of all where that element is among its competing phases.", "r²SCAN can give a metal moments that are too large, or that the real one lacks, and can choose the wrong order."], "caution": "Some of these results are doubtful; see the notes after them.", "values": {"sites": {"Mn": {"Vzz_1e21_V_per_m2": -9.63, "asymmetry": 0.07, "Vzz_axis": "along c (towards a neighbouring C)", "isotope": "55Mn", "quadrupole_coupling_size_MHz": 76.9, "highest_NQR_line_MHz": 23.0}, "Fe": {"Vzz_1e21_V_per_m2": -9.41, "asymmetry": 0.08}, "Zn": {"Vzz_1e21_V_per_m2": 0.67, "asymmetry": 0.11, "isotope": "67Zn", "quadrupole_coupling_size_MHz": 1.97, "highest_NQR_line_MHz": 0.59}, "C": {"Vzz_1e21_V_per_m2": 0.45, "asymmetry": 0.49}}}, "structure": {"cell": {"a": 3.806, "c": 3.993}, "sites": [["Mn", "1a", 0, 0, 0], ["Fe", "2e", 0, 0.5, 0.5], ["Zn", "1c", 0.5, 0.5, 0], ["C", "1b", 0, 0, 0.5]], "relaxed_in": "r²SCAN", "starting_structure": "a calculated one from the Alexandria database"}, "ground_state": {"method": "r²SCAN", "program": "dft", "energy_above_hull_meV_per_atom": 89, "magnetic_order": "antiferromagnetic"}, "notes_on_the_results": {"notes": ["By Löwdin's projections, Mn's d orbitals hold 5.73 electrons, and dxy + dx²−y² − (dxz + dyz)/2 − dz² is −0.03, with z along the axis of Vzz. These counts move charge from anions to cations, so they compare only between sites with like neighbours, and to about 0.03 electron. A positive imbalance makes Vzz more positive, but uneven p orbitals, which aren't counted, often outweigh it.", "At Fe, Zn and C, a coarser mesh of k-points may change the gradient by up to a quarter, or by 0.04 × 10²¹ V/m² where it is small.", "The gradients are those of the magnetic state, whose order, uneven filling of the orbitals or slight distortion can give a site a gradient or an asymmetry that the structure's symmetry forbids. Where it makes a site's atoms differ, the largest is given. Vzz runs from −0.25 to +0.45 at C. An NQR line leaves out the hyperfine field of that order, which would split it.", "The remaining notes are on the crystal's structure and ground state.", "In its magnetic order, a distortion strains the crystal by up to 0.8% and shifts atoms by up to 0.06 Å, which is averaged out in the structure that is given."]}, "run_times": {"this_property": ["r²SCAN single point with electric field gradients, 2 runs (20 atoms, spin-polarised): 94 s (405 k-points) and 3.1 min (800 k-points) on 16 vCPUs (AMD EPYC).", "r²SCAN single point (20 atoms, 500 k-points, spin-polarised): 2.2 min on 16 vCPUs (AMD EPYC).", "Together these used 1.8 vCPU-hours."]}}